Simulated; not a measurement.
{"formula": "HgCr2O4", "space_group": "Fd-3m", "property": "infrared spectrum", "method": {"name": "r²SCAN+U (U = 1 eV on Cr), from the harmonic vibrations at Γ and the Born charges, with those charges from Berry phases, and with the electronic permittivity in HSE06", "program": "dft", "known_error": "In our tests of r²SCAN on 200 measured infrared and Raman lines of 41 crystals, half of the frequencies were within 1.6% and nine in ten within 7%, soft ones worst, but no intensity was compared with a measurement; none of those tests was on a magnet."}, "notes": ["In our tests HSE06's electronic permittivity was 5% below the measured one in MnO, and 7 to 25% below PBEsol+U's in four oxides.", "By symmetry, the optical modes are A1g + Eg + 3T2g, seen in Raman spectra alone; 4T1u, seen in infrared spectra alone; and 2A2u + 2Eu + T1g + 2T2u, seen in neither.", "Only a few kinds of bond are examined in naming a mode's motion, so it may also stretch others.", "The lines are at their harmonic, transverse frequencies. Stability away from Γ wasn't calculated. Intensities are areas, averaged over directions and for a mole of the formula as it's written. A relative one has the largest as 100, and is null where symmetry forbids the line. Only the main shares of the kinetic energy are given.", "The values leave out spin–orbit coupling.", "The remaining notes are on the crystal's structure and ground state.", "In our tests on oxides, the gap in r²SCAN with a U missed measured ones by 0.5 eV on average, and was about as often too wide as too narrow.", "r²SCAN+U can choose the wrong magnetic order, or give one to a crystal that really has none."], "structure": {"origin_choice": 2, "cell": {"a": 8.698}, "sites": [["Hg", "8a", 0.125, 0.125, 0.125], ["Cr", "16d", 0.5, 0.5, 0.5], ["O", "32e", 0.2708, 0.2708, 0.2708]], "relaxed_in": "r²SCAN+U (U = 1 eV on Cr)", "starting_structure": "a measured one from the Crystallography Open Database"}, "values": {"infrared_active_lines": 4, "strongest_line_cm-1": 458, "its_intensity_km_per_mol": 3507, "total_intensity_km_per_mol": 5018, "highest_polar_longitudinal_frequency_cm-1": 663, "lines": [{"frequency_cm-1": 84, "symmetry": "T2g", "relative_intensity": null, "raman_active": true, "kinetic_energy": "Hg 99%"}, {"frequency_cm-1": 109, "symmetry": "T1u", "relative_intensity": 4, "raman_active": false, "kinetic_energy": "Hg 43%, Cr 36%, O 21%"}, {"frequency_cm-1": 196, "symmetry": "T2u", "relative_intensity": null, "raman_active": false, "kinetic_energy": "Cr 74%, O 26%"}, {"frequency_cm-1": 310, "symmetry": "Eu", "relative_intensity": null, "raman_active": false, "kinetic_energy": "Cr 100%"}, {"frequency_cm-1": 360, "symmetry": "T1u", "relative_intensity": 15, "raman_active": false, "kinetic_energy": "Cr 87%"}, {"frequency_cm-1": 397, "symmetry": "T1g", "relative_intensity": null, "raman_active": false, "kinetic_energy": "O 100%", "motion": "stretches Cr–O"}, {"frequency_cm-1": 413, "symmetry": "T2u", "relative_intensity": null, "raman_active": false, "kinetic_energy": "O 74%, Cr 26%", "motion": "stretches Cr–O"}, {"frequency_cm-1": 444, "symmetry": "Eg", "relative_intensity": null, "raman_active": true, "kinetic_energy": "O 100%", "motion": "stretches Cr–O"}, {"frequency_cm-1": 453, "symmetry": "Eu", "relative_intensity": null, "raman_active": false, "kinetic_energy": "O 100%", "motion": "stretches Cr–O"}, {"frequency_cm-1": 458, "symmetry": "T1u", "relative_intensity": 100, "raman_active": false, "kinetic_energy": "O 65%, Cr 35%", "motion": "stretches Cr–O"}, {"frequency_cm-1": 460, "symmetry": "T2g", "relative_intensity": null, "raman_active": true, "kinetic_energy": "O 99%"}, {"frequency_cm-1": 462, "symmetry": "A2u", "relative_intensity": null, "raman_active": false, "kinetic_energy": "Cr 99%"}, {"frequency_cm-1": 573, "symmetry": "T1u", "relative_intensity": 24, "raman_active": false, "kinetic_energy": "O 86%", "motion": "stretches Cr–O"}, {"frequency_cm-1": 578, "symmetry": "T2g", "relative_intensity": null, "raman_active": true, "kinetic_energy": "O 99%"}, {"frequency_cm-1": 659, "symmetry": "A2u", "relative_intensity": null, "raman_active": false, "kinetic_energy": "O 99%"}, {"frequency_cm-1": 676, "symmetry": "A1g", "relative_intensity": null, "raman_active": true, "kinetic_energy": "O 100%"}]}, "ground_state": {"method": "r²SCAN+U", "program": "dft", "energy_above_hull_meV_per_atom": 9, "magnetic_order": "ferromagnetic"}, "notes_on_the_results": {"notes": ["The Born charges, as means over directions and each element's atoms, are 2.67 for Hg, 3.16 for Cr and −2.25 for O. A line's dipole needn't follow from the mean Born charges, since their principal values run from 2.52 to 4.44 for Cr. A flat surface's strongest phonon polariton, at which the permittivity is −1, lies at 641 cm⁻¹, and most of its motion is that of lines of higher frequency than the one at 458 cm⁻¹.", "The remaining notes are on the crystal's structure and ground state.", "The gap depends on the magnetic order: on the k-points of the final runs in r²SCAN+U, an order with opposed spins at +3.3 meV per Cr has a gap about 0.3 eV wider than the given order's."]}, "run_times": {"this_property": ["r²SCAN+U finite-difference Γ-point phonons with their ground state (14 atoms, 5×5×5 k-mesh, spin-polarised): 48 s on 16 vCPUs (AMD EPYC).", "r²SCAN+U single point with Berry-phase polarisation, 2 runs (14 atoms, 5×5×5 k-mesh, spin-polarised): 8 to 26 s each on 4 vCPUs (AMD EPYC).", "r²SCAN+U single point with Berry-phase polarisation, 3 runs (14 atoms, 5×5×5 k-mesh, spin-polarised): 12 to 13 s each on 16 vCPUs (AMD EPYC), summing to 38 s.", "HSE06 single point (14 atoms, 3×3×3 k-mesh, spin-polarised): 31 s on 16 vCPUs (Intel Xeon).", "HSE06 DFPT permittivity and Born charges with their ground state (14 atoms, 3×3×3 k-mesh, further k-points of its own for the field's response, spin-polarised): 2.2 min on 16 vCPUs (AMD EPYC).", "Together these used 68 vCPU-minutes."]}}